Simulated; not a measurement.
{"formula": "MgS", "space_group": "F-43m", "property": "relaxed structure and ground state", "method": {"name": "SCAN", "program": "VASP 6.6.1", "in_general": "The crystal is relaxed with density functional theory in VASP, a plane-wave PAW code, using SCAN, a meta-GGA functional, with spin. DFT starts from a learned potential's guess (PET-MAD or PET-OMat) where that lies near the starting structure, and from the starting structure too where the guess goes far. A few collinear magnetic orders are tried wherever a moment survives, and the relaxation keeps the starting symmetry unless such an order lowers it. All this is at 0 K, for perfectly ordered crystals, without zero-point energy, spin–orbit coupling, a Hubbard U or long-range dispersion forces. VASP gives the energies, forces and stresses, and our own optimiser moves the atoms and the cell, with the stress corrected for the finite cutoff."}, "values": {"volume_Å3_per_atom": 22.46, "density_g_per_cm3": 2.08, "formation_energy_eV_per_atom": -1.664, "band_gap_eV": 4.17, "least_direct_gap_eV": 4.17, "magnetic_order": "none"}, "structure": {"cell": {"a": 5.643}, "sites": [["Mg", "4a", 0, 0, 0], ["S", "4c", 0.25, 0.25, 0.25]], "relaxed_in": "SCAN", "starting_structure": "a calculated one from the Open Quantum Materials Database", "before_relaxation": {"space_group": "F-43m", "cell": {"a": 5.68}, "sites": [["Mg", "4a", 0, 0, 0], ["S", "4c", 0.25, 0.25, 0.25]]}}, "notes_on_the_results": {"notes": ["Relaxed MgS: space group F-43m, 2 atoms in the primitive cell, 22.46 Å³ per atom, 2.08 g/cm³", "Neighbours: Mg has 4 S at 2.44 Å [MgS₄ tetrahedron]. S has 4 Mg at 2.44 Å. The shortest Mg–Mg distance is 3.99 Å.", "Formation energy: −1.664 eV per atom, from hcp Mg (space group P6_3/mmc) and orthorhombic S₈ (space group Fddd).", "Magnetism: no moments survive from a start with parallel spins.", "Band gap (SCAN): 4.17 eV, direct, at Γ."]}, "run_times": {"this_calculation": ["VASP, SCAN single point, 2 runs (2 atoms): 14 s (432 k-points) and 18 s (5×5×5 k-mesh, spin-polarised, light settings) on 4 vCPUs (AMD EPYC).", "The learned potential PET-OMat, finite-difference Hessian to precondition DFT's relaxation (2 atoms): 7 s on 4 vCPUs (Intel Xeon).", "VASP, SCAN relaxation (2 atoms, 5×5×5 k-mesh, 3 steps): 39 s on 4 vCPUs (AMD EPYC).", "VASP, SCAN single point with band energies (2 atoms, 6×6×6 k-mesh, bands at 77 k-points): 36 s on 4 vCPUs (AMD EPYC).", "Together these used 7.6 vCPU-minutes."]}}